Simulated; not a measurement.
{"formula": "AgNiIrF6", "space_group": "P-31c", "property": "relaxed structure and formation energy", "method": {"name": "r²SCAN+U (U = 2.4 eV on Ni)", "program": "our DFT code", "known_error": "On oxides and halides with a U in our tests, it missed measured formation enthalpies by 0.03 eV per atom and volumes by 1% on average. Its competing phases and elements may have used one too. Put on one zero, their energies agreed within 0.13 meV per atom in nine of ten, but about one magnetic run in fifty ended in another state."}, "notes": ["A learned potential took the relaxation's first steps, and DFT finished it. No distortion of lower symmetry was looked for, except any that an order of spins or orbitals brings, so the crystal may be unstable against one.", "The values with spin–orbit coupling rest on a further run, with no atom moved and the spins started along c. All the others leave it out. In our tests on six compounds, our DFT code and VASP differed by 0.01 eV per atom on average in the coupling's effect on the formation energy.", "The hull is built from a list of measured and predicted phases of these elements, in the same method. Most of those were relaxed by a learned potential and then loosely by DFT, which in a few left the potential's cell as it was.", "The energies of the metals with a U, and of O₂, F₂ and Cl₂, each have a shift that is fitted to measured formation enthalpies.", "In our tests on fluorides of Cr and Co, the method favoured the metal's higher valence by about 0.2 eV per metal atom, which bears on the energy above the hull.", "The formation energy is relative to fcc Ag, Ni's fitted energy, fcc Ir and F₂'s fitted energy.", "Our list of phases has no other structure of this formula, so none was compared.", "In our tests on five chlorides and bromides, the gap in r²SCAN with a U was up to 1.5 eV too narrow. We have tested no fluoride, whose gap may be several eV too narrow.", "With spin–orbit coupling a gap in r²SCAN+U is usually too narrow, so it needn't be nearer the real one than the gap without.", "r²SCAN+U can choose the wrong magnetic order, or give one to a crystal that really has none."], "caution": "Some of these results are doubtful; see the notes after them.", "structure": {"cell": {"a": 5.334, "c": 10.361}, "sites": [["Ag", "2b", 0, 0, 0], ["Ni", "2c", "1/3", "2/3", 0.25], ["Ir", "2d", "2/3", "1/3", 0.25], ["F", "12i", -0.0001, 0.3557, 0.6482]], "relaxed_in": "r²SCAN+U (U = 2.4 eV on Ni)", "before_relaxation": {"source": "a calculated one from the Alexandria database", "space_group": "P-31c", "cell": {"a": 5.416, "c": 10.439}, "sites": [["Ag", "2b", 0, 0, 0], ["Ni", "2c", "1/3", "2/3", 0.25], ["Ir", "2d", "2/3", "1/3", 0.25], ["F", "12i", 0.0004, 0.3579, 0.6479]]}}, "values": {"formation_energy_eV_per_atom": -1.705, "energy_above_hull_meV_per_atom": 51, "band_gap_eV": 2.36, "gap_is_direct": true, "least_direct_gap_eV": 2.36, "density_g_per_cm3": 6.15, "volume_Å3_per_atom": 14.18, "magnetic_order": "antiferromagnetic", "kind_of_order_is_decided_in_this_method": false, "net_moment_μB_per_formula_unit": 0.0, "formation_energy_with_spin_orbit_eV_per_atom": -1.716, "band_gap_with_spin_orbit_eV": 2.04, "dimensions_of_bonding": 3, "is_polar": false, "nearest_neighbours_Å": {"Ir–F": 2.02, "Ni–F": 2.02, "Ag–F": 2.44}, "neighbours": {"Ag": "6 F at 2.44 Å [AgF₆ octahedron, angles 85 to 95°]", "Ni": "6 F at 2.02 Å [NiF₆ octahedron, angles 81 to 95°]", "Ir": "6 F at 2.02 Å [IrF₆ octahedron, angles 81 to 95°]", "F": "1 Ni at 2.02 Å, 1 Ir at 2.02 Å (Ni–F–Ir 99°) and 1 Ag at 2.44 Å"}, "shortest_distances_of_other_pairs_Å": {"Ni–Ir": 3.08}, "lowest_mixture_of_other_formulas": [{"formula": "AgIrF5", "space_group": "C2/c", "share_of_atoms": 0.389, "formation_energy_eV_per_atom": -1.571, "structure_is_by_analogy": true}, {"formula": "NiF2", "space_group": "P4_2/mnm", "share_of_atoms": 0.333, "formation_energy_eV_per_atom": -2.309, "structure_is_from": "the Materials Project"}, {"formula": "Ag2IrF6", "space_group": "P4_2/mnm", "share_of_atoms": 0.25, "formation_energy_eV_per_atom": -1.502, "structure_is_from": "OQMD"}, {"formula": "Ir", "share_of_atoms": 0.028}], "energy_above_that_mixture_meV_per_atom": 51}, "notes_on_the_results": {"notes": ["The lowest orders that were compared lie within 1 meV per magnetic atom of each other, so in this method the crystal would order only below about 10 K, if at all, unless other pairs of spins couple more strongly.", "Through its 6 F, Ag shares corners with 6 Ni and 6 Ir. Through its 6 F, Ni shares edges with 3 Ir, and corners with 6 Ag. Through its 6 F, Ir shares edges with 3 Ni, and corners with 6 Ag.", "The magnetic order is undecided, since the lowest states are too close to rank with confidence.", "The gap depends on the order: in r²SCAN+U and on the same k-points, another state, with a net moment of 2.0 μB per formula unit, has a gap that is 0.05 eV narrower.", "Occupations of the d shells' natural orbitals, out of 1 for each spin, with U = 2.4 eV on Ni: Ni, majority 1.00 × 5 and minority 1.00 × 3, 0.10 × 2.", "The band gap is direct, at Γ."]}, "run_times": {"relaxation_and_ground_state": ["The learned potential PET-OMat, first guess at the structure, which DFT may not use (18 atoms): 8 s on 4 vCPUs (AMD EPYC).", "Our DFT code, r²SCAN+U single point, 6 runs (18 atoms): from 13 s (48 k-points, light settings) to 25 s (48 k-points, spin-polarised, light settings) on 4 vCPUs (AMD EPYC), summing to 1.9 min.", "Our DFT code, r²SCAN+U single point, 6 runs (spin-polarised): from 14 s (36 atoms, 50 k-points, light settings) to 31 s (36 atoms, 48 k-points, light settings) on 16 vCPUs (AMD EPYC), summing to 2.1 min.", "Our DFT code, r²SCAN+U relaxation (18 atoms, 48 k-points, spin-polarised, 6 steps): 11 s on 16 vCPUs (AMD EPYC).", "Our DFT code, r²SCAN+U single point with band energies, 2 runs (18 atoms, 196 k-points, spin-polarised): 21 s (bands at 3 k-points) and 26 s (bands at 35 k-points) on 16 vCPUs (AMD EPYC).", "Our DFT code, r²SCAN+U single point with band energies (18 atoms, 32 k-points, bands at 11 k-points, spin-polarised): 24 s on 4 vCPUs (AMD EPYC).", "Our DFT code, r²SCAN+U+SOC single point with band energies, 2 runs (18 atoms, 32 k-points): 59 s (bands at 11 k-points) and 3.8 min (with a search for the band edges over many further k-points) on 16 vCPUs (AMD EPYC).", "Together these used 2.2 vCPU-hours."]}}